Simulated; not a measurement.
{"formula": "MnTc2O8", "space_group": "C2/m", "property": "magnetic ordering temperature, exchange couplings and magnons", "method": {"name": "r²SCAN+rVV10 fit to collinear orders' energies, with a classical Monte Carlo", "program": "The DFT code and UppASD 6.0.2", "known_error": "On insulators in our tests, it came within a quarter of the measured ordering temperature for 8 of 17, and was mostly too high."}, "notes": ["The couplings are from the energies of collinear orders, with the relaxed crystal held. 15 runs were made, in cells of up to 44 atoms. The k-meshes have 16 to 36 points.", "The Curie–Weiss temperature is much rougher than an ordering temperature, and can have the wrong sign where couplings compete.", "A coupling's neighbours are the number of such pairs that an atom of its first site has, on average.", "With the same couplings, quantum spins S would have mean-field and Curie–Weiss temperatures (S + 1)/S times as large as these classical ones.", "For Cr, Mn, Fe and Ni, r²SCAN's couplings are about 1.2 to 2.2 times too strong (judging by Alaei et al., arXiv:2504.15764). Classical spins order too low, which partly hides that in the temperature.", "The remaining notes are on the crystal's structure and ground state.", "Without a U, the gap in r²SCAN+rVV10 of a compound with moments on an open d shell can be several times too narrow.", "r²SCAN+rVV10 can choose the wrong magnetic order, or give one to a crystal that really has none."], "caution": "Some of these results are doubtful; see the notes after them.", "structure": {"cell": {"a": 9.768, "b": 5.844, "c": 5.44, "beta": 91.73}, "sites": [["Mn", "2a", 0, 0, 0], ["Tc", "4i", 0.3264, 0, 0.3052], ["O", "4i", 0.1497, 0, 0.2777], ["O", "4i", 0.3675, 0, 0.6094], ["O", "8j", 0.1126, 0.2547, 0.8305]], "relaxed_in": "r²SCAN+rVV10", "starting_structure": "a guess, made by putting other elements into another crystal's structure, and relaxing or resizing it with learned potentials"}, "values": {"neel_temperature_K": 19, "mean_field_temperature_K": 63, "curie_weiss_temperature_K": -95, "model_keeps_the_order": true, "magnon_bandwidth_meV": 8.2, "fastest_magnon_speed_km_per_s": 6.1, "mean_spins_with_what_they_induce_μB": {"Mn": 5.0}, "chief_couplings": [{"pair": "Mn–Mn", "distance_Å": 5.69, "neighbours": 4, "spins": "opposed", "J_meV": -5.13}, {"pair": "Mn–Mn", "distance_Å": 5.84, "neighbours": 2, "spins": "parallel", "J_meV": -2.09}]}, "ground_state": {"method": "r²SCAN+rVV10", "program": "dft", "energy_above_hull_meV_per_atom": 2, "magnetic_order": "antiferromagnetic"}, "notes_on_the_results": {"notes": ["They are fitted to E = −Σ J e·e over pairs of unit vectors, so a positive J favours parallel spins. There are 6 couplings, out to 8.0 Å, which take in those of longer bonds. Of the couplings, 4 are too small to tell from none, and taken as none. The fit misses the energies by 0.21 meV per spin, where those energies span 21 meV per spin. So large a misfit could hide weak couplings that matter, so the results are rough.", "All of one atom's couplings add up to: Mn +16.3 meV. In such a sum each counts as positive where it favours this order. In the model, parallel spins lie 21 meV per spin above this order, with the structure held.", "In the model this order is stable against every small turn, so no spiral, canting or other order lies lower.", "In one direction its order has next to no stiffness, since its layers or chains are hardly coupled or since couplings cancel, and a lone layer or chain of such spins never quite orders. So the Monte Carlo's figure is only an estimate: the temperature at which the order spreads across the finite sample that was simulated, or across one of its layers. Whether and where the real crystal orders would depend on its anisotropy and on quantum fluctuations, which are left out.", "The magnons are from linear spin-wave theory without anisotropy. The long waves' speed in the slowest direction couldn't be settled.", "The remaining notes are on the crystal's structure and ground state.", "The crystal's relaxation began in space group P-3m1 with 11 atoms in the primitive cell, and didn't keep that symmetry."]}, "run_times": {"this_property": ["r²SCAN+rVV10 single point, 15 runs (spin-polarised): from 8 s (22 atoms, 36 k-points) to 29 s (44 atoms, 16 k-points) on 16 vCPUs, summing to 4.2 min.", "UppASD, classical Heisenberg Monte Carlo temperature scan with the model's ground state and spin waves (2 spins and 6 couplings per cell, supercells of some thousands of spins): 24 s on 16 vCPUs (AMD EPYC).", "Together these used 73 vCPU-minutes."]}}